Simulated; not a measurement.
{"material": "amorphous Ge₃₇Se₆₃", "family": "infrared chalcogenide glasses", "design": {"base": "Ge", "second": "Se", "second_percent": 63, "third": null, "third_percent": 0, "fourth": null, "fourth_percent": 0}, "nominal_atomic_percent": {"Ge": 37.0, "Se": 63.0}, "method": "One cell of this glass, which learned potentials quenched from the melt and DFT then relaxed. One cell's values scatter about the glass's. The melts were cooled under a load, which was chosen to bring six trial glasses near their measured densities. So fast a quench leaves more disorder than a real glass has, and the composition may really crystallise or unmix. VASP then calculated the cells in r²SCAN+rVV10 at one k-point, without spin. A learned potential proposes how the ions follow a strain or a field, and directions in which it slides are pinned. That can leave one cell's modulus a fifth too high. The moduli are Voigt's averages, an upper bound. Neighbours are counted within 0.4 Å of the sum of their covalent radii but not across four-membered rings, and their means are over the atoms. The mean bond length averages each kind of bond's median. The formation energy is from the elements' crystals and molecules, with no correction. The electrons' responses are plain r²SCAN's. The spectrum is of independent electrons on a finer mesh, with the empty bands raised by HSE06's shift. Tauc's line is fitted where α is 100,000 to 400,000 per cm. The index is at 1550 nm, from that spectrum alone. The index leaves out the defects' absorption, below the Tauc gap or under 0.25 eV in r²SCAN. A nearly gapless cell's index can be a fifth from the others'.", "check_against_measurements": {"summary": "Against measurements on chalcogenide films and glasses, this method's mean error, and its root-mean-square error in a change, were: density 3% low and 4% (32 cases, and 1 with no value); Young's modulus 14% low and 20% (32 cases); index 7% high and 11% (18 cases); dielectric constant κ 4% high and 24% (8 cases, and 2 with no value); Tauc gap 22% low and 29% (27 cases). Over amorphous materials of all sorts, they were 1% high and 2% for 50 bond lengths, and 1% high and 13% for 53 coordination numbers. Between like materials the Tauc gap did no better than predicting no change. There were too few cases to judge dielectric constant κ. No formation energy or thermal conductivity was compared.", "properties": {"density": {"bar": "met", "least_change_taken_as_resolved": "10%"}, "Young's modulus": {"bar": "missed, with an error in a change of 20%, against a bar of 13% and 44% for predicting no change", "least_change_taken_as_resolved": "22%"}, "refractive index": {"bar": "missed, with an error in a change of 11%, against a bar of 3.5% and 22% for predicting no change", "least_change_taken_as_resolved": "13%"}, "mean bond length": {"bar": "missed, with an error in a change of 2.7% among films, against a bar of 2% and 22% for predicting no change", "least_change_taken_as_resolved": "4%"}, "mean coordination number": {"bar": "missed, with an error in a change of 13% (15% among films), against a bar of 10% and 69% for predicting no change", "least_change_taken_as_resolved": "17%"}}, "failed": {"Tauc gap, between like materials": "an error in a change of 29%, against a bar of 9% and 24% for predicting no change"}}, "atoms_in_the_cell": {"Ge": 37, "Se": 63}, "density_g_per_cm3": 4.168, "youngs_modulus_gpa": 16.337, "mean_coordination": 2.7, "mean_bond_length_angstrom": 2.391, "formation_energy_ev_per_atom": -0.197, "static_dielectric_constant": 10.122, "refractive_index": 2.552, "tauc_gap_ev": 1.424, "bulk_modulus_gpa": 13.468, "shear_modulus_gpa": 6.294, "electronic_dielectric_constant": 6.28, "hse06_gap_between_levels_at_gamma_ev": 1.699, "failures": [], "structure_from_the_learned_potential": {"cubic_cell_side_angstrom": 14.366, "positions_angstrom": {"Ge": [[4.42, 10.088, 2.451], [0.131, 5.631, 0.853], [4.373, 5.563, 7.226], [1.755, 5.996, 8.659], [13.306, 2.627, 2.484], [8.084, 4.725, 3.713], [0.689, 11.801, 5.302], [4.155, 12.947, 10.085], [8.131, 13.049, 7.066], [10.424, 9.553, 13.199], [10.164, 7.612, 10.238], [0.628, 14.118, 7.939], [7.3, 1.213, 4.972], [6.695, 10.309, 12.405], [7.6, 5.87, 7.371], [1.121, 4.724, 11.888], [10.098, 0.859, 11.217], [1.15, 1.254, 4.927], [9.538, 2.712, 1.91], [11.293, 5.961, 8.1], [6.05, 3.136, 1.135], [6.82, 1.448, 9.43], [4.03, 14.313, 6.867], [7.685, 9.348, 2.456], [3.63, 4.91, 13.511], [13.97, 7.813, 6.606], [8.922, 4.315, 10.412], [2.502, 2.733, 1.915], [9.143, 11.631, 10.346], [13.507, 0.18, 9.901], [1.222, 12.325, 12.148], [13.14, 9.44, 4.174], [12.993, 13.775, 12.828], [5.535, 8.76, 5.023], [6.169, 12.149, 4.6], [3.801, 10.384, 13.391], [12.152, 8.396, 1.022]], "Se": [[2.526, 14.12, 11.527], [5.842, 3.986, 3.341], [9.896, 7.892, 7.907], [8.33, 6.495, 11.239], [10.233, 3.121, 11.989], [2.168, 5.332, 6.417], [13.368, 13.251, 6.56], [2.565, 5.152, 1.351], [6.29, 11.331, 1.818], [8.533, 10.801, 13.82], [13.574, 11.512, 3.262], [13.167, 1.527, 4.552], [5.956, 4.026, 6.553], [11.334, 8.212, 3.206], [0.67, 7.993, 4.507], [12.052, 6.195, 10.318], [5.254, 7.822, 7.152], [12.9, 5.642, 6.439], [13.462, 12.26, 10.905], [13.4, 4.967, 2.82], [7.205, 10.064, 10.165], [10.661, 7.299, 13.878], [8.494, 6.523, 5.097], [2.116, 10.189, 11.719], [9.341, 2.684, 4.384], [7.581, 10.005, 4.971], [9.236, 5.039, 1.652], [9.746, 4.11, 8.12], [12.007, 10.621, 0.183], [2.468, 6.663, 12.391], [11.004, 9.742, 10.888], [6.677, 3.651, 10.239], [1.544, 1.81, 7.232], [0.821, 8.165, 8.621], [2.512, 12.599, 8.032], [5.884, 12.32, 7.257], [11.25, 0.423, 9.17], [7.807, 1.538, 0.827], [8.649, 13.44, 4.742], [0.607, 1.692, 1.065], [4.281, 1.571, 0.878], [4.512, 1.04, 9.238], [0.356, 4.356, 9.689], [0.121, 7.981, 0.75], [13.71, 1.471, 11.904], [5.962, 4.942, 13.881], [2.703, 3.047, 12.449], [2.577, 10.462, 1.062], [5.27, 12.185, 12.9], [7.826, 0.012, 11.028], [2.595, 3.019, 4.214], [13.565, 4.65, 13.291], [11.528, 1.802, 1.099], [12.522, 9.656, 6.455], [9.673, 11.538, 7.882], [0.257, 12.816, 14.282], [8.239, 1.109, 7.462], [10.638, 13.745, 13.047], [5.404, 7.848, 2.752], [3.948, 5.821, 9.546], [2.132, 13.637, 4.231], [3.818, 10.435, 4.724], [5.298, 8.558, 13.272]]}}, "structure_relaxed_by_dft": {"cubic_cell_side_angstrom": 14.507, "positions_angstrom": {"Ge": [[4.082, 9.813, 2.055], [0.274, 5.607, 0.841], [4.537, 5.704, 7.311], [1.892, 6.012, 8.747], [13.749, 2.293, 2.037], [8.113, 4.859, 3.993], [0.765, 11.82, 5.382], [3.956, 13.051, 10.298], [7.878, 13.165, 7.087], [10.447, 9.573, 13.425], [10.327, 7.594, 10.452], [0.44, 14.312, 7.923], [7.213, 1.309, 5.026], [6.609, 10.501, 12.602], [7.731, 5.987, 7.625], [1.38, 4.769, 11.994], [10.154, 0.786, 11.118], [1.204, 1.116, 4.834], [9.939, 3.106, 2.089], [11.446, 5.929, 8.29], [6.349, 3.43, 1.297], [6.765, 1.416, 9.559], [4.068, 14.339, 6.998], [7.744, 9.366, 2.629], [3.852, 5.127, 13.703], [14.122, 7.752, 6.725], [8.988, 4.261, 10.564], [2.762, 2.799, 1.866], [8.987, 11.69, 10.462], [13.475, 14.501, 9.903], [0.877, 12.632, 12.116], [13.406, 9.333, 4.194], [12.906, 0.221, 13.424], [5.542, 8.786, 4.957], [5.806, 12.063, 4.322], [3.676, 11.124, 13.631], [12.342, 8.371, 1.042]], "Se": [[2.362, 14.376, 11.671], [5.901, 4.042, 3.55], [10.157, 7.939, 8.109], [8.475, 6.46, 11.415], [10.321, 2.998, 12.036], [2.336, 5.303, 6.522], [13.482, 13.326, 6.39], [2.69, 5.261, 1.402], [6.194, 11.22, 1.903], [8.499, 10.734, 14.075], [13.935, 11.364, 3.231], [13.447, 1.12, 4.064], [6.122, 4.122, 6.742], [11.603, 8.081, 3.246], [0.737, 7.827, 4.647], [12.223, 6.175, 10.515], [5.338, 7.957, 7.166], [13.038, 5.585, 6.615], [13.614, 12.224, 10.587], [13.604, 4.628, 2.618], [7.101, 10.044, 10.376], [10.855, 7.287, 14.016], [8.738, 6.563, 5.457], [2.102, 10.621, 11.921], [9.255, 2.816, 4.655], [7.446, 10.221, 5.116], [9.062, 5.449, 1.928], [9.789, 4.151, 8.269], [12.075, 10.606, 0.27], [2.598, 6.785, 12.529], [10.955, 9.792, 11.085], [6.719, 3.615, 10.436], [1.256, 1.871, 7.11], [0.867, 8.15, 8.704], [2.353, 12.827, 8.145], [5.68, 12.393, 7.48], [11.283, 0.429, 9.047], [8.128, 1.986, 0.852], [8.515, 13.63, 4.842], [1.122, 1.566, 0.79], [4.643, 1.813, 0.875], [4.469, 1.013, 9.462], [0.532, 4.368, 9.822], [0.197, 7.971, 0.786], [13.802, 1.56, 11.675], [6.115, 5.355, 14.276], [3.083, 3.211, 12.583], [2.691, 11.766, 1.104], [5.452, 12.591, 12.935], [7.88, 14.455, 11.062], [2.628, 2.933, 4.189], [13.968, 4.578, 13.388], [11.955, 1.604, 0.633], [12.682, 9.593, 6.469], [9.46, 11.711, 8.006], [14.403, 13.095, 14.255], [8.093, 1.067, 7.577], [10.801, 13.765, 12.8], [5.947, 7.542, 3.039], [4.078, 5.928, 9.649], [2.298, 13.619, 4.353], [3.759, 10.338, 4.609], [4.979, 9.071, 13.62]]}}, "run_times": ["melt and quench on a learned NEP in LAMMPS, and an anneal on PET-MAD-S 1.6, 6 runs (100 atoms): 695 to 2,226 s each on 4 vCPUs (AMD EPYC, Intel Xeon).", "r²SCAN+rVV10 relaxation in VASP, 6 runs (100 atoms): 314 to 1,450 s each on 16 vCPUs (AMD EPYC, Intel Xeon).", "r²SCAN response to a field in VASP, 4 runs (100 atoms): 1,008 to 1,135 s each on 16 vCPUs (Intel Xeon).", "r²SCAN+rVV10 force constants in VASP, 4 runs (100 atoms): 441 to 494 s each on 16 vCPUs (AMD EPYC, Intel Xeon).", "r²SCAN+rVV10 elastic constants in VASP, 6 runs (100 atoms): 695 to 1,020 s each on 16 vCPUs (AMD EPYC, Intel Xeon).", "HSE06 levels in VASP, 4 runs (100 atoms): 159 to 249 s each on 16 vCPUs (AMD EPYC, Intel Xeon).", "r²SCAN optical spectrum in VASP, 4 runs (100 atoms): 367 to 663 s each on 16 vCPUs (AMD EPYC, Intel Xeon)."]}